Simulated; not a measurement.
{"formula": "Sc6Ga2C", "space_group": "Fm-3m", "property": "relaxed structure and formation energy", "method": {"name": "r²SCAN", "program": "dft", "known_error": "On alloys and other crystals with few anions or none in our tests, it missed measured formation enthalpies by 0.05 eV per atom and volumes by 1.5% on average. Its competing phases and elements may have used any of our builds. Put on one zero, their energies agreed within 0.13 meV per atom in nine of ten, but about one magnetic run in fifty ended in another state."}, "notes": ["A learned potential took the relaxation's first steps, and DFT finished it. No distortion of lower symmetry was looked for, except any that an order of spins or orbitals brings, so the crystal may be unstable against one.", "The hull is built from a list of measured and predicted phases of these elements, in the same method. Most of those were relaxed by a learned potential and then loosely by DFT, which in a few left the potential's cell as it was.", "In our tests the cohesive energies of 22 transition metals missed by 0.4 eV per atom on average, and a compound carries its elements' errors in proportion.", "The states at the Fermi level are averaged over about 0.1 eV.", "Our list of phases has no other structure of this formula, so none was compared."], "caution": "Some of these results are doubtful; see the notes after them.", "values": {"formation_energy_eV_per_atom": -0.585, "energy_above_hull_meV_per_atom": 33, "cohesive_energy_eV_per_atom": 4.75, "band_gap_eV": 0.0, "states_at_fermi_level_per_eV_per_atom": 0.67, "unenhanced_sommerfeld_coefficient_mJ_per_K2_per_mol_of_atoms": 1.58, "density_g_per_cm3": 4.01, "volume_Å3_per_atom": 19.36, "magnetic_order": "ferromagnetic", "kind_of_order_is_decided_in_this_method": false, "net_moment_μB_per_formula_unit": 1.1, "dimensions_of_bonding": 3, "is_polar": false, "nearest_neighbours_Å": {"Sc–C": 2.19, "Sc–Ga": 3.14}, "neighbours": {"Sc": "1 C at 2.19 Å, 8 Sc (4 at 3.10 and 4 at 3.17 Å) and 4 Ga at 3.14 Å", "Ga": "12 Sc at 3.14 Å [cuboctahedron]", "C": "6 Sc at 2.19 Å [CSc₆ octahedron]"}, "lowest_mixture_of_other_formulas": [{"formula": "Sc3GaC", "space_group": "Pm-3m", "share_of_atoms": 0.556, "formation_energy_eV_per_atom": -0.786, "structure_is_from": "the Materials Project"}, {"formula": "Sc2Ga", "space_group": "P6_3/mmc", "share_of_atoms": 0.333, "formation_energy_eV_per_atom": -0.543, "structure_is_by_analogy": true}, {"formula": "Sc", "share_of_atoms": 0.111}], "energy_above_that_mixture_meV_per_atom": 33}, "structure": {"cell": {"a": 8.867}, "sites": [["Sc", "24e", 0.247, 0, 0], ["Ga", "8c", 0.25, 0.25, 0.25], ["C", "4a", 0, 0, 0]], "relaxed_in": "r²SCAN", "before_relaxation": {"source": "a calculated one from the Alexandria database", "space_group": "Fm-3m", "cell": {"a": 8.896}, "sites": [["Sc", "24e", 0.247, 0, 0], ["Ga", "8c", 0.25, 0.25, 0.25], ["C", "4a", 0, 0, 0]]}}, "notes_on_the_results": {"notes": ["The formation energy is relative to hcp Sc (ferromagnetic in r²SCAN, unlike the real metal; the moments lower that metal by about 40 meV per Sc atom), α-Ga and graphite.", "The relaxed crystal is itself among the listed phases, one from Alexandria.", "The magnetic order is undecided, since the lowest states are too close to rank with confidence. DFT often gives a metal weak moments that the real one lacks, so this one's may not be real."]}, "run_times": {"relaxation_and_ground_state": ["The learned potential PET-MAD, first guess at the structure, which DFT may not use (9 atoms): 11 s on 4 vCPUs (AMD EPYC).", "r²SCAN single point, 9 runs (9 atoms): from 6 s (7×7×7 k-mesh, light settings) to 39 s (7×7×7 k-mesh, spin-polarised, light settings) on 4 vCPUs (AMD EPYC), summing to 2.0 min.", "r²SCAN single point, 3 runs (18 atoms, spin-polarised, light settings): from 12 s (216 k-points) to 18 s (256 k-points) on 16 vCPUs (AMD EPYC), summing to 42 s.", "r²SCAN relaxation (9 atoms, 6×6×6 k-mesh, 4 steps): 8 s on 4 vCPUs (AMD EPYC).", "r²SCAN single point with band energies (9 atoms, 8×8×8 k-mesh, bands at 68 k-points, spin-polarised): 10 s on 16 vCPUs (AMD EPYC).", "Together these used 23 vCPU-minutes."]}}